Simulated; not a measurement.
{"formula": "Ca2CuO3", "space_group": "Immm", "property": "sound speeds, the Debye temperature, and rough estimates of the thermal conductivity", "method": {"name": "Christoffel's equation for sound, starting from the crystal as relaxed in PBEsol", "program": "dft", "run_in": "PBEsol", "by_quantity": ["Debye temperature, longitudinal speed of sound, transverse speed of sound: PBEsol, from the elastic constants"], "in_general": "The elastic constants, from strained cells in the ground state's own method, give the speeds and the Debye temperature. Cahill's model gives the conductivity of a glass, and Slack's formula a rough one for the crystal, with no scattering calculated and the anharmonicity guessed from Poisson's ratio. In our test on 51 measured crystals, with r²SCAN's elastic constants, Slack's was typically off by a factor of 2.6, either way. The ground state's own program gives the stresses. Our own scripts fit the elastic constants to them, and apply the published formulas."}, "values": {"longitudinal_sound_speed_of_a_polycrystal_in_km/s": 7.01, "shear_sound_speed_of_a_polycrystal_in_km/s": 3.96, "Debye_mean_of_the_sound_speeds_in_km/s": 4.32, "highest_sound_speed_in_any_direction_in_km/s": 8.34, "lowest_sound_speed_in_any_direction_in_km/s": 3.03, "acoustic_impedance_of_a_polycrystal_in_MRayl": 30.5, "Debye_temperature_from_the_elastic_constants_in_K": 559, "least_lattice_thermal_conductivity_at_300_K_by_Cahill's_model_in_W/(m_K)": 1.26, "lattice_thermal_conductivity_at_300_K_by_Slack's_formula_in_W/(m_K)": 16.5}, "structure": {"cell": {"a": 3.233, "b": 3.776, "c": 12.005}, "sites": [["Ca", "4i", 0, 0, 0.351], ["Cu", "2a", 0, 0, 0], ["O", "2d", 0.5, 0, 0.5], ["O", "4i", 0, 0, 0.1605]], "relaxed_in": "PBEsol", "starting_structure": "a measured one from the Crystallography Open Database"}, "notes_on_the_results": {"notes": ["Sound, from the elastic constants by the DFT code's PBEsol: in a polycrystal 7.01 km/s lengthwise and 3.96 in shear, from a bulk modulus of 123 GPa, a shear modulus of 68.3 GPa and a density of 4.34 g/cm³. Its acoustic impedance is 30.5 MRayl.", "The three waves' speeds in km/s are 6.53, 3.32 and 3.03 along a; 7.92, 4.89 and 3.03 along b; 8.02, 4.89 and 3.32 along c. Over all directions they range from 3.03 to 8.34.", "Debye temperature: 559 K, from a mean speed of 4.32 km/s, which is over the single crystal's directions and weights the slowest waves most.", "Cahill's model gives 1.26 W/(m K) at 300 K for the conductivity that its lattice would have as a glass, which is roughly the least that it could have.", "Slack's formula gives 17 W/(m K) at 300 K, for 6 atoms in the primitive cell and a Grüneisen parameter of 1.58, which is only guessed from Poisson's ratio, 0.27. No scattering of phonons was calculated."]}, "run_times": {"this_calculation": ["PBEsol relaxation in a fixed cell for the elastic constants, 9 runs (12 atoms, 12×12×12 k-mesh, spin-polarised): from 48 s (3 steps) to 8.3 min (5 steps) on 16 vCPUs, summing to 27 min."]}}